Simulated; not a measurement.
{"formula": "Ba8CuAu3", "space_group": "R-3m", "property": "Bader charges", "method": {"name": "r²SCAN+rVV10, with Bader's analysis of the density", "program": "our DFT code", "known_error": "In our tests on over 100 crystals, our DFT code's and VASP's mean charges of an element differed by 0.01 e in the median, and by about 0.3 e at most, in perchlorates, where our DFT code's match a calculation with all the electrons."}, "notes": ["A Bader charge is not an oxidation state: in a salt it's usually smaller, and in an alloy it also counts how the atoms share the space.", "Our own script averages the atoms' charges, and gives any maximum of the density on a bond between two like atoms of a non-metal or metalloid to those atoms.", "The values leave out spin–orbit coupling.", "The remaining notes are on the crystal's structure and ground state.", "r²SCAN+rVV10 can give a metal moments that are too large, or that the real one lacks, and can choose the wrong order."], "caution": "Some of these results are doubtful; see the notes after them.", "structure": {"cell": {"a": 9.404, "c": 22.374}, "sites": [["Ba", "6c", 0, 0, 0.2528], ["Ba", "18h", 0.1656, 0.8344, 0.0788], ["Cu", "3a", 0, 0, 0], ["Au", "9e", 0.5, 0, 0]], "relaxed_in": "r²SCAN+rVV10", "starting_structure": "a calculated one from the Alexandria database"}, "values": {"mean_charges_e": null}, "ground_state": {"method": "r²SCAN+rVV10", "program": "our DFT code", "energy_above_hull_meV_per_atom": 38, "magnetic_order": "ferromagnetic", "kind_of_order_is_decided_in_this_method": false}, "notes_on_the_results": {"notes": ["A run for this analysis departs from the ground state's: a moment differs by 0.71 μB. So one of the two isn't converged, or they are in different states. For that reason its figures, which follow, don't count as the crystal's values.", "Bader charges, in e, as each element's mean: Ba +0.80, Cu −1.47 and Au −1.65.", "The atoms' regions have mean volumes, in Å³, of: Ba 47.9, Cu 43.0 and Au 48.4.", "The remaining notes are on the crystal's structure and ground state.", "The magnetic order is undecided, since no order with opposed spins was tried."]}, "run_times": {"this_property": ["Our DFT code, r²SCAN+rVV10 single point with Bader charges (12 atoms, 196 k-points, spin-polarised): 2.1 min on 16 vCPUs (AMD EPYC)."]}}